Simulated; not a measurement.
{"film": "amorphous Al₂SiO₅", "guest": "Ru", "method": "Plane-wave PAW DFT in our DFT code, at Γ, in fixed periodic cells with one added atom of the guest. Many starts were proposed by a learned potential, and r²SCAN found every structure here, with a cutoff of 330 eV, coarse grids and a held total spin. Energies are single points at those structures, with a free spin and the program's search for lower electronic states, in r²SCAN, r²SCAN+rVV10 and PBEsol at 570 eV, and in HSE06 and DD-PBE0 at 510 eV. (The cutoffs are smooth, and the program's warnings quote their upper ends, 10% higher.) Another method may prefer another site, spin or path than r²SCAN's. DD-PBE0 is PBE0 with 1/ε∞ of exact exchange, here 0.39. A full shell with a wide gap was tested for a magnetic state only in r²SCAN. There is no spin–orbit coupling, and no thermal or zero-point term. A cell's highest filled and lowest empty Kohn–Sham levels are given where they lie at the guest, shifted for its images, which can put them outside the gap.", "cells": "The film is modelled by 6 periodic cells, with no surface, which were chosen from 8 for a low energy, a wide gap and few dangling bonds. First the learned potential PET-MAD-S 1.6 quenched them from the melt at a median rate of about 70 K/ps, with springs to keep hot anions from pairing. r²SCAN, in an earlier build of our DFT code, then aged each by keeping whichever of over 100 local disturbances lowered it, and r²SCAN+rVV10 relaxed it to zero stress. This record uses 2 of them.", "check_against_measurements": "We found no measured energy of solution or charge level to check these against. Ten ions' bonds in silica, two silicate glasses and As₂Se₃ were a mean of 3.7% from those in X-ray absorption, and mostly too long, which missed our mark of 3%. The measured ions have compensating charges nearby, which these lack, and six are in a glass of another composition.", "known_errors": "Cells scatter by a median 0.14 eV, and in 10 trials another seed's first search moved the stablest energy by a mean of 0.15 eV (each about 6% of a typical one), and at worst by 0.65 eV. In cells four times as large, 9 energies at charge +1 moved by a mean of 0.02 eV (about 1%), 16 at +2 by 0.10 eV (2%), and 10 at higher charges by 0.25 eV (5%), and at worst by 0.53 eV. About a tenth of charged sites have a potential that is centred away from the guest, and can be further off. VASP's r²SCAN, at the same structures, differed from 21 energies of solution by a mean of 0.04 eV (1.5%). A search twice as hard found a site over 0.1 eV lower for 16 of 81 charges, and ended that much higher for 3. Real films have rarer and deeper sites, and other defects, than a few small cells do, and their density may differ.", "film_alone": {"atoms_in_a_cell": {"Al": 28, "O": 70, "Si": 14}, "density_g_per_cm3": 2.85, "r²SCAN_permittivity_at_Γ_as_a_median_of_three_cells": {"static": 6.53, "optical": 2.55}, "gap_at_Γ_eV": {"r²SCAN": 4.64, "r²SCAN+rVV10": 4.55, "PBEsol": 3.92, "HSE06": 5.75, "DD-PBE0": 7.94}}, "definitions": "An energy of solution is that of moving one atom from its own crystal (hcp Ru, relaxed in each semilocal method on a dense mesh), or from the vacuum, to the lowest site found in a cell. Any electrons go to or from the middle of that method's gap. A real contact sets another Fermi level, and each eV higher adds the charge × 1 eV, so a negative energy needn't mean that the metal dissolves. A charge is the whole cell's, and needn't be the guest's oxidation state. Its images are corrected by Kumagai and Oba's scheme. Charges from −1 to +3 were tried. A learned potential relaxed over 100 starts in a cell, in its voids and its bonds, and at each charge r²SCAN relaxed the lowest few and some others. In cell 1 r²SCAN also started from low sites found there for Mn, Ga and Mo. In cell 2 r²SCAN also started from low sites found there for Ir, Mn and Ga. The guest replaces no atom, so a slow reaction with the film could end lower. A charge has values only if r²SCAN leaves no loose electron, hole or spin in the film in at least half of the cells, though the film's own bonds may take up or give a pair of electrons. A level under 0 or over the gap lies in a band. Two of the film's atoms count as bonded up to 0.33 Å over their covalent radii's sum, unless both are Si, Ge, B or P and they share two or more N, O or C neighbours. A bond is listed as broken or made only if their distance also changes by over 0.5 Å, and a metal's contacts with metals, Si or Ge aren't listed.", "stablest_charge_at_mid-gap": {"r²SCAN": "0", "r²SCAN+rVV10": "+1", "PBEsol": "0", "HSE06": "+2", "DD-PBE0": "+2"}, "its_mean_energy_of_solution_eV": {"from_its_crystal": {"r²SCAN": 3.66, "r²SCAN+rVV10": 3.62, "PBEsol": 4.03}, "from_the_free_atom": {"r²SCAN": -2.61, "r²SCAN+rVV10": -3.05, "PBEsol": -3.74, "HSE06": -2.36, "DD-PBE0": -2.71}}, "references'_moments_μB": {"the_free_atom": 4.0}, "mean_charge_levels_over_the_valence_edge_eV": {"r²SCAN": {"+3/+2": 0.87, "+2/+1": 2.0, "+1/0": 2.3, "0/−1": 3.46}, "r²SCAN+rVV10": {"+3/+2": 0.87, "+2/+1": 2.0, "+1/0": 2.28, "0/−1": 3.46}, "PBEsol": {"+3/+2": 0.87, "+2/0": 1.68, "0/−1": 3.28}, "HSE06": {"+3/+2": 1.59, "+2/+1": 2.91, "+1/0": 3.24, "0/−1": 4.39}, "DD-PBE0": {"+3/+2": 2.8, "+2/+1": 4.15, "+1/0": 4.85, "0/−1": 5.72}}, "methods_agree_on": {"the_stablest_charge": false, "the_sign_from_its_crystal": true, "the_sign_from_the_free_atom": true}, "by_charge": {"−1": {"mean_from_its_crystal_eV": {"r²SCAN": 4.8, "r²SCAN+rVV10": 4.81, "PBEsol": 5.35}, "mean_from_the_free_atom_eV": {"r²SCAN": -1.47, "r²SCAN+rVV10": -1.86, "PBEsol": -2.42, "HSE06": -0.45, "DD-PBE0": 0.12}, "r²SCAN_lowest_sites": {"cell 1": {"from_its_crystal_eV": 4.59, "charge_correction_in_that_eV": 0.15, "film's_bonds_changed": {"broken": {"Al–O": 6, "Si–O": 2}, "made": {"Al–O": 4, "Si–O": 1}}, "neighbours_Å": "O 2.04, O 2.17, Si 2.19, Al 2.47, O 2.67", "guest's_Bader_charge_e": -0.47, "cell's_moment_μB": 1.0, "guest's_Hirshfeld_moment_μB": 0.9, "highest_filled_level": {"over_the_film's_valence_edge_eV": 2.36, "share_on_the_guest": 0.77}, "lowest_empty_level": {"over_the_film's_valence_edge_eV": 4.59, "share_on_the_guest": 0.77}, "atoms_within_3.6_Å_of_the_guest_xyz": "O -0.80 -1.49 -1.14; O -0.32 0.90 1.95; Si -1.78 1.09 -0.65; Al -1.76 -0.27 1.71; O 1.80 1.91 0.50; Al 0.62 2.34 1.68; Si -1.11 -0.92 -2.60; O -2.93 0.76 0.54; Al -0.25 -3.03 -0.56; O -2.31 0.21 -2.10; O 1.73 -2.27 -1.29; O 0.50 -2.96 0.99; O -0.41 -1.32 2.88; O 0.12 -0.34 -3.34; Al 0.60 0.11 3.36; O -1.96 2.70 -0.85; O 2.68 0.12 -2.23; Si 3.01 -1.22 -1.38"}, "cell 2": {"from_its_crystal_eV": 5.02, "charge_correction_in_that_eV": 0.22, "film's_bonds_changed": {"broken": {"Si–O": 1}}, "neighbours_Å": "O 2.18, O 2.18, Si 2.24, O 2.42", "guest's_Bader_charge_e": -0.45, "cell's_moment_μB": 1.0, "guest's_Hirshfeld_moment_μB": 0.81, "highest_filled_level": {"over_the_film's_valence_edge_eV": 3.25, "share_on_the_guest": 0.66}, "atoms_within_3.6_Å_of_the_guest_xyz": "O -2.03 0.60 -0.50; O 2.06 -0.63 0.33; Si -0.46 -0.22 2.18; O 0.17 2.39 -0.34; Al -2.49 -0.65 0.70; Si 1.86 -1.88 -0.71; Al -1.52 2.29 -0.10; O 0.57 -2.73 -0.33; O 1.84 -1.16 -2.27; O -2.09 -0.38 2.36; O 0.48 -1.37 2.84; O 2.19 1.79 1.72; Al 1.73 2.84 0.20; Al 2.85 0.08 1.73; O -0.11 1.21 3.14; O -2.49 -2.31 0.05; Al -1.04 -3.34 0.08"}}}, "0": {"mean_from_its_crystal_eV": {"r²SCAN": 3.66, "r²SCAN+rVV10": 3.63, "PBEsol": 4.03}, "mean_from_the_free_atom_eV": {"r²SCAN": -2.61, "r²SCAN+rVV10": -3.05, "PBEsol": -3.74, "HSE06": -1.96, "DD-PBE0": -1.64}, "r²SCAN_lowest_sites": {"cell 1": {"from_its_crystal_eV": 3.9, "film's_bonds_changed": {"broken": {"Al–O": 6, "Si–O": 2}, "made": {"Al–O": 3, "Si–O": 1}}, "neighbours_Å": "O 2.14, O 2.15, O 2.18, Si 2.27, O 2.35", "guest's_Bader_charge_e": 0.27, "cell's_moment_μB": 0, "highest_filled_level": {"over_the_film's_valence_edge_eV": 1.61, "share_on_the_guest": 0.83}, "lowest_empty_level": {"over_the_film's_valence_edge_eV": 3.8, "share_on_the_guest": 0.66}, "atoms_within_3.6_Å_of_the_guest_xyz": "O 1.22 1.56 0.80; O -0.70 0.24 2.02; O -1.12 -1.75 -0.66; Si -2.10 0.75 -0.41; O 1.74 -0.18 -1.57; Al 0.01 1.88 2.03; Si -1.56 -1.37 -2.19; Si 2.46 -1.58 -1.02; Al -2.25 -0.72 2.19; O -0.41 -0.82 -3.09; O 1.34 -2.78 -0.94; O -2.74 -0.22 -1.72; O -3.13 0.30 0.88; O 3.04 -1.32 0.46; Si 2.24 2.51 -0.03; O 1.37 2.79 -1.41; O -2.50 2.32 -0.56; Al -0.79 -3.40 -0.19; Al 2.27 1.36 -2.37"}, "cell 2": {"from_its_crystal_eV": 3.43, "film's_bonds_changed": {"broken": {"Si–O": 1}}, "neighbours_Å": "O 2.15, O 2.17, O 2.17, O 2.22, Si 2.26", "guest's_Bader_charge_e": 0.0, "cell's_moment_μB": 0, "highest_filled_level": {"over_the_film's_valence_edge_eV": 1.9, "share_on_the_guest": 0.79}, "lowest_empty_level": {"over_the_film's_valence_edge_eV": 4.47, "share_on_the_guest": 0.56}, "atoms_within_3.6_Å_of_the_guest_xyz": "O 0.11 2.14 -0.16; O -2.05 0.55 -0.44; O 2.07 -0.58 0.31; O 0.18 -2.20 -0.27; Si -0.50 -0.20 2.20; Si 1.70 -1.81 -0.71; Al -1.62 2.26 -0.04; Al -2.68 -0.65 0.74; O 1.74 -1.14 -2.27; O 0.43 -1.36 2.80; O -2.11 -0.36 2.33; Al 1.66 2.81 0.25; O 2.13 1.80 1.75; Al 2.80 0.10 1.78; O -0.17 1.22 3.13; Al -1.22 -3.30 0.12; O -2.68 -2.30 0.09"}}}, "+1": {"mean_from_its_crystal_eV": {"r²SCAN": 3.69, "r²SCAN+rVV10": 3.62, "PBEsol": 4.7}, "mean_from_the_free_atom_eV": {"r²SCAN": -2.59, "r²SCAN+rVV10": -3.05, "PBEsol": -3.06, "HSE06": -2.32, "DD-PBE0": -2.52}, "r²SCAN_lowest_sites": {"cell 1": {"from_its_crystal_eV": 3.74, "charge_correction_in_that_eV": 0.29, "film's_bonds_changed": "none", "neighbours_Å": "O 2.23, O 2.29, O 2.53, O 2.55, O 2.56", "guest's_Bader_charge_e": 0.77, "cell's_moment_μB": 3.0, "guest's_Hirshfeld_moment_μB": 2.72, "highest_filled_level": {"over_the_film's_valence_edge_eV": 1.81, "share_on_the_guest": 0.85}, "lowest_empty_level": {"over_the_film's_valence_edge_eV": 3.14, "share_on_the_guest": 0.85}, "atoms_within_3.6_Å_of_the_guest_xyz": "O 0.90 -1.59 -1.29; O -1.68 0.37 1.51; O 0.72 -0.72 2.32; O -1.25 -0.52 -2.16; O -0.30 2.55 0.07; Al -2.20 -1.29 1.22; Si 0.03 -1.37 -2.67; O 2.84 1.05 -0.60; O -2.66 -2.03 -0.30; Si -1.38 2.95 -1.10; O 2.77 0.79 1.95; Si 1.64 0.49 3.04; O -1.30 -2.37 2.36"}, "cell 2": {"from_its_crystal_eV": 3.64, "charge_correction_in_that_eV": 0.29, "film's_bonds_changed": "none", "neighbours_Å": "O 2.15, O 2.34, O 2.39, O 2.71", "guest's_Bader_charge_e": 0.69, "cell's_moment_μB": 3.0, "guest's_Hirshfeld_moment_μB": 2.7, "highest_filled_level": {"over_the_film's_valence_edge_eV": 1.2, "share_on_the_guest": 0.78}, "lowest_empty_level": {"over_the_film's_valence_edge_eV": 2.87, "share_on_the_guest": 0.83}, "atoms_within_3.6_Å_of_the_guest_xyz": "O -1.66 -1.33 0.31; O 0.97 0.73 2.00; O 1.04 2.11 -0.41; O -0.07 0.07 -2.71; Al -0.63 2.69 -0.51; O 0.63 -2.26 -1.78; Al -0.50 1.61 2.47; Al -2.97 -0.20 0.68; O 2.38 -0.50 -1.86; O 2.30 -1.43 1.43; Si 1.13 -1.05 -2.70; O -0.94 2.89 1.28; O 0.03 -3.25 0.62; Al 0.90 -2.53 1.96; O -1.29 2.30 -2.05; Si 2.35 -0.04 2.39; Si -1.43 0.98 -2.94; O -3.05 1.52 0.67"}}}, "+2": {"mean_from_its_crystal_eV": {"r²SCAN": 4.01, "r²SCAN+rVV10": 3.89, "PBEsol": 4.6}, "mean_from_the_free_atom_eV": {"r²SCAN": -2.26, "r²SCAN+rVV10": -2.79, "PBEsol": -3.17, "HSE06": -2.36, "DD-PBE0": -2.71}, "r²SCAN_lowest_sites": {"cell 1": {"from_its_crystal_eV": 3.81, "charge_correction_in_that_eV": 0.77, "film's_bonds_changed": {"broken": {"Al–O": 2}, "made": {"Al–O": 2, "Si–O": 1}}, "neighbours_Å": "O 2.02, O 2.08, O 2.26, O 2.26, O 2.31", "guest's_Bader_charge_e": 1.1, "cell's_moment_μB": 0.0, "guest's_Hirshfeld_moment_μB": 0.01, "highest_filled_level": {"over_the_film's_valence_edge_eV": 0.84, "share_on_the_guest": 0.8}, "lowest_empty_level": {"over_the_film's_valence_edge_eV": 2.84, "share_on_the_guest": 0.72}, "atoms_within_3.6_Å_of_the_guest_xyz": "O 1.85 -0.14 0.80; O -0.40 1.77 1.02; O 0.13 -1.55 1.63; O 0.09 1.77 -1.41; O 0.64 -2.03 -0.91; Al 1.89 -2.13 0.62; Al 0.46 2.97 -0.07; Si -1.44 -2.07 1.71; O -3.14 -0.04 -0.50; O -2.44 -0.80 1.96; Al 1.57 -0.46 2.78; Si -0.41 1.84 2.69; Si -0.55 1.48 -2.88; Al -1.07 -2.88 -1.16; O -1.81 -2.84 0.37; O 0.36 0.64 3.33; Al 3.03 1.24 1.06; O -1.90 0.54 -2.83; O 2.24 2.62 0.18; O 0.37 0.23 -3.52; O -1.99 -1.89 -2.32"}, "cell 2": {"from_its_crystal_eV": 4.21, "charge_correction_in_that_eV": 0.95, "film's_bonds_changed": {"broken": {"Al–O": 1, "Si–O": 1}, "made": {"Si–O": 1}}, "neighbours_Å": "O 2.06, O 2.34, O 2.36, O 2.52, O 2.66", "guest's_Bader_charge_e": 1.31, "cell's_moment_μB": 4.0, "guest's_Hirshfeld_moment_μB": 3.4, "highest_filled_level": {"over_the_film's_valence_edge_eV": 0.12, "share_on_the_guest": 0.88}, "lowest_empty_level": {"over_the_film's_valence_edge_eV": 1.64, "share_on_the_guest": 0.83}, "atoms_within_3.6_Å_of_the_guest_xyz": "O 1.04 -0.54 -1.69; O -0.33 2.26 0.54; O -0.28 -2.23 0.73; O 1.63 -0.95 1.66; O -2.50 0.81 0.38; Si 1.18 -2.50 1.41; Al -2.04 2.50 0.75; O -2.71 -0.35 -1.89; Al 1.17 3.02 0.99; O 1.54 1.90 2.46; Al 0.36 -0.90 -3.37; Al 2.32 0.27 2.66; Al 2.69 -0.10 -2.35"}}}, "+3": {"mean_from_its_crystal_eV": {"r²SCAN": 5.46, "r²SCAN+rVV10": 5.29, "PBEsol": 5.68}, "mean_from_the_free_atom_eV": {"r²SCAN": -0.81, "r²SCAN+rVV10": -1.38, "PBEsol": -2.08, "HSE06": -1.08, "DD-PBE0": -1.54}, "r²SCAN_lowest_sites": {"cell 1": {"from_its_crystal_eV": 4.91, "charge_correction_in_that_eV": 1.4, "film's_bonds_changed": {"broken": {"Al–O": 5, "Si–O": 1}, "made": {"Al–O": 7, "Si–O": 1}}, "neighbours_Å": "O 1.90, O 2.04, O 2.11, O 2.27, O 2.34", "guest's_Bader_charge_e": 1.6, "cell's_moment_μB": 3.0, "guest's_Hirshfeld_moment_μB": 2.4, "highest_filled_level": {"over_the_film's_valence_edge_eV": -0.21, "share_on_the_guest": 0.77}, "lowest_empty_level": {"over_the_film's_valence_edge_eV": 0.97, "share_on_the_guest": 0.77}, "atoms_within_3.6_Å_of_the_guest_xyz": "O 0.88 -0.83 1.46; O -0.71 1.57 -1.11; O 1.01 -0.98 -1.57; O -1.34 1.25 1.34; O 1.17 1.82 0.89; O -0.37 -2.73 -0.04; Al -0.68 2.66 0.45; Al 2.06 0.65 1.99; Si -1.81 1.14 -2.29; Al 0.71 -2.74 -1.42; O -1.18 -0.21 -3.03; Al 0.61 -2.80 1.56; Al 0.49 -0.80 -3.32; Si -1.45 1.28 3.00"}, "cell 2": {"from_its_crystal_eV": 6.0, "charge_correction_in_that_eV": 2.12, "film's_bonds_changed": {"broken": {"Al–O": 1}}, "neighbours_Å": "O 2.00, O 2.00, O 2.02, O 2.12, O 2.13, O 2.21", "guest's_Bader_charge_e": 1.55, "cell's_moment_μB": 1.0, "guest's_Hirshfeld_moment_μB": 0.79, "highest_filled_level": {"over_the_film's_valence_edge_eV": -0.71, "share_on_the_guest": 0.71}, "lowest_empty_level": {"over_the_film's_valence_edge_eV": 0.32, "share_on_the_guest": 0.71}, "atoms_within_3.6_Å_of_the_guest_xyz": "O -1.83 0.13 0.80; O -0.07 -1.71 -1.04; O 1.75 0.40 -0.91; O 0.49 1.84 0.94; O 1.25 -1.28 1.16; O -1.20 0.82 -1.66; Al 1.49 -1.12 -1.76; Al -2.48 1.19 -0.47; Al 2.38 1.72 0.25; Al -0.24 3.24 0.01; Si -2.29 0.48 2.38; Al 0.34 1.88 2.77; Si 2.85 -0.98 1.53; Al 0.76 -2.96 1.64; O -1.97 2.85 -0.06; O 3.12 0.61 1.37; O -1.02 0.98 3.17; Si -1.09 -2.80 -1.76"}}}}, "doubts": ["The cells are too small for a higher charge, which may be stabler.", "Some of these results are doubtful; see the notes after them."], "notes_on_the_results": {"doubts": ["At charge +2, the cells' sites rank quite differently in PBEsol than in r²SCAN, so the mean there is probably too high, and its levels unsure."]}, "run_times": ["the guest's starting places, by geometry alone, 2 runs: 8 to 10 s each on 4 vCPUs (AMD EPYC).", "relaxations with a learned potential, and not DFT, 20 runs (113 atoms): 3 to 19 s each on one shared H100.", "relaxations at each charge, in r²SCAN at the searches' cutoff, in our DFT code, 2 runs (113 atoms): 7,120 to 9,106 s each on 16 vCPUs (AMD EPYC 9755, Intel Xeon).", "relaxations at each charge, in r²SCAN at the searches' cutoff, in our DFT code, 11 runs (113 atoms): 750 to 4,235 s each on 4 vCPUs (AMD EPYC 9755, Intel Xeon).", "relaxations of the film with the guest taken out, in r²SCAN at the searches' cutoff, in our DFT code, 4 runs (112 atoms): 159 to 683 s each on 4 vCPUs (AMD EPYC, AMD EPYC 9755).", "single points in r²SCAN, with the search for lower states, in our DFT code, 4 runs (112 atoms): 38 to 108 s each on 8 vCPUs (AMD EPYC, AMD EPYC 9755).", "single points in r²SCAN, then r²SCAN+rVV10, then PBEsol, with the search for lower states, in our DFT code, 12 runs (112 to 113 atoms): 40 to 983 s each on 8 vCPUs (AMD EPYC, AMD EPYC 9755, Intel Xeon).", "single points in HSE06, then DD-PBE0, with the search for lower states, in our DFT code, 2 runs (112 atoms): 13 to 15 s each on one H200.", "single points in HSE06, then DD-PBE0, with the search for lower states, in our DFT code, 10 runs (113 atoms): 31 to 91 s each on one H100.", "the free atom in r²SCAN, in our DFT code (1 atoms): 29 s on 8 vCPUs (AMD EPYC).", "the free atom in r²SCAN+rVV10, in our DFT code (1 atoms): 34 s on 8 vCPUs (AMD EPYC).", "the free atom in PBEsol, in our DFT code (1 atoms): 9 s on 8 vCPUs (AMD EPYC).", "the free atom in HSE06, in our DFT code (1 atoms): 70 s on 8 vCPUs (AMD EPYC).", "the free atom in DD-PBE0, in our DFT code (1 atoms): 137 s on 8 vCPUs (AMD EPYC).", "the guest's own crystal, relaxed in r²SCAN, in our DFT code (2 atoms): 16 s on 8 vCPUs (AMD EPYC).", "the guest's own crystal, relaxed in r²SCAN+rVV10, in our DFT code (2 atoms): 17 s on 8 vCPUs (AMD EPYC).", "the guest's own crystal, relaxed in PBEsol, in our DFT code (2 atoms): 9 s on 8 vCPUs (AMD EPYC)."]}